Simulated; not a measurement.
{"formula": "Ba5Nb4O15", "space_group": "P-3m1", "property": "a calculation that gave no result", "of": {"calculation": "a search for hops in a learned potential", "settings": {"ion": "O", "by": "interstitial"}}, "method": {"name": "a search for hops in a learned potential, for the crystal as relaxed in r²SCAN", "program": "UPET 0.3.1, and the DFT code"}, "notes": ["The remaining notes are on the crystal's structure and ground state.", "In a wide-gap oxide of Ti, V, Nb, Ta, Mo or W, the gap in r²SCAN is typically 0 to 15% below the measured edge of absorption, by our tests."], "structure": {"cell": {"a": 5.812, "c": 11.82}, "sites": [["Ba", "1a", 0, 0, 0], ["Ba", "2d", "1/3", "2/3", 0.2084], ["Ba", "2d", "1/3", "2/3", 0.5708], ["Nb", "2c", 0, 0, 0.3169], ["Nb", "2d", "1/3", "2/3", 0.8949], ["O", "3e", 0.5, 0, 0], ["O", "6i", 0.1634, 0.8366, 0.387], ["O", "6i", 0.1697, 0.8303, 0.8082]], "relaxed_in": "r²SCAN", "starting_structure": "a measured one from the Crystallography Open Database"}, "ground_state": {"method": "r²SCAN", "program": "dft", "energy_above_hull_meV_per_atom": 0, "magnetic_order": "none"}, "notes_on_the_results": {"notes": ["No barrier is given for interstitial O, since the search in the learned potential failed to reach the saddle of a hop that may decide the barrier, and a second search, in PET-OMat, gave no sound path either. So DFT had no sound path to calculate. The search ran in the learned potential PET-MAD, in a supercell of 72 atoms that repeats every 10.1 Å, with the crystal's lattice held. The interstitial and its saddles were then relaxed again in a cell of 216 atoms (15.5 Å), whose energies are given. The potential has no notion of charge. The interstitial can rest in several forms. Form A is at (0.06, 0.27, 0.43), with 1 Nb at 2.05 Å and 1 O at 1.45 Å. Form B, which is as low, is at (0.07, 0.35, 0.35), with 1 Nb at 2.03 Å and 1 O at 1.45 Å. Form C, which is 0.04 eV higher, is at (0.48, 0.15, 0.24), with 1 Nb at 2.01 Å and 1 O at 1.45 Å. Form D, which is 0.08 eV higher, is at (0.14, 0.48, 0.02), with 1 Nb at 2.02 Å and 1 O at 1.46 Å. Energies are counted from the interstitial's lowest form. The interstitial's lowest hops are one from form B to form B, of 0.73 Å, with its saddle at 0.15 eV; one from form B to form B, of 3.31 Å, at 0.15 eV; one from form A to form A, in which 2 atoms move together, by 0.75 and 0.75 Å, at 0.16 eV; one from form D to form D, in which 2 atoms move together, by 0.93 and 0.93 Å, at 0.22 eV; one from form A to form B, of 0.75 Å, at 0.46 eV. Of 80 candidate hops, 14 were followed to a saddle. As the potential relaxes them, without DFT, the hops that it followed to a saddle cross the crystal in the ab plane at 0.86 eV, which is at best an upper limit. That figure doesn't count as a value. Halfway along, and roughly relaxed by the potential in the smaller cell, 2 hops whose saddles weren't reached lie at 0.51 eV and 0.54 eV. The search broke down there, so that is no result. Their bands had their highest images at 23.90 eV and 13.37 eV when given up, which is no result either. The search was then repeated with PET-OMat as the potential. As the potential relaxes them, without DFT, the hops that it followed to a saddle cross the crystal in the ab plane at 0.69 eV, which is at best an upper limit. That figure doesn't count as a value. Halfway along, and roughly relaxed by the potential in the smaller cell, 2 hops whose saddles weren't reached lie at 0.09 eV and 0.17 eV. The search broke down there, so that is no result. Their bands had their highest images at 7.19 eV and 14.12 eV when given up, which is no result either. Every barrier, place, length and energy here, but the perfect crystal's, comes from structures that the learned potential relaxed and DFT didn't. Fixed settings of the search for hops, unless a run says otherwise: BFGS relaxes the defect's forms to 0.015 eV/Å or for 150 steps, whichever comes first. A band starts with 5 to 9 images between its ends, and has springs of 1 eV/Å² and the improved tangent. FIRE moves it to 0.3 eV/Å or for 25 steps, and then, with its top image climbing and looser limits for the others, to 0.04 eV/Å or for 80 steps. A band that passes a resting place is split there. A top image that hasn't settled is then moved on its own, by BFGS. A hop is given up if its ends relax to other places, if over 0.12 eV/Å is left on its top image, or if an atom jumps over 2.2 Å between images. In a larger cell BFGS relaxes each form and saddle to 0.01 eV/Å or for 110 steps, with a saddle kept from moving along its band. Any band still running 120 minutes into the search is stopped, and so is any relaxation at 180 minutes. Within one search, any second potential only recalculates the energies, with no atom moved, and its figures aren't given here."]}, "run_times": {"this_calculation": ["The learned potential PET-MAD, relaxations and nudged elastic bands for an interstitial's hops (73 atoms, at least 14 paths, minima and saddles relaxed again with 217 atoms): 2.1 h on 16 vCPUs (AMD EPYC).", "The learned potential PET-OMat, relaxations and nudged elastic bands for an interstitial's hops (73 atoms, at least 31 paths, minima and saddles relaxed again with 217 atoms): 2.1 h on 16 vCPUs (AMD EPYC).", "Together these used 67 vCPU-hours."]}}